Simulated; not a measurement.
{"formula": "GdCuPb", "space_group": "P6_3/mmc", "property": "band gap", "method": {"name": "HSE06, without phonons or spin–orbit coupling", "program": "dft", "known_error": "In our tests HSE06 closed several narrow gaps, of up to 0.3 eV, and an optical one of 0.75 eV. A zero can also be false where the real crystal has a lower symmetry."}, "notes": ["The remaining notes are on the crystal's structure and ground state.", "A real form can lie above another if it is made at high pressure or temperature. DFT can also misrank two forms, as r²SCAN puts rutile above anatase, and hcp Co above bcc.", "r²SCAN can choose the wrong magnetic order in a metal."], "structure": {"cell": {"a": 4.587, "c": 7.581}, "sites": [["Gd", "2a", 0, 0, 0], ["Cu", "2c", "1/3", "2/3", 0.25], ["Pb", "2d", "1/3", "2/3", 0.75]], "relaxed_in": "r²SCAN", "starting_structure": "a calculated one from the Materials Project"}, "values": {"band_gap_eV": 0.0}, "ground_state": {"method": "r²SCAN", "program": "dft", "energy_above_hull_meV_per_atom": 69, "band_gap_eV": 0.0, "band_gap_with_spin_orbit_eV": 0.0, "magnetic_order": "antiferromagnetic"}, "notes_on_the_results": {"notes": ["The remaining notes are on the crystal's structure and ground state.", "The crystal lies 69 meV per atom above another structure of this formula, one built by analogy with a form of GdAuPb, in space group F-43m."]}, "run_times": {"this_property": ["HSE06 single point with band energies, 2 runs (12 atoms, 54 k-points, bands at 5 k-points, spin-polarised): 79 s to 1.9 min each on 16 vCPUs (AMD EPYC).", "PBEsol+U single point, 2 runs (12 atoms, 8 k-points, spin-polarised): 7 to 8 s each on 4 vCPUs (AMD EPYC).", "PBEsol+U search for the lowest filling of the orbitals (12 atoms, 8 k-points, spin-polarised, light settings): 62 s on 4 vCPUs (AMD EPYC).", "Together these used 56 vCPU-minutes."]}}